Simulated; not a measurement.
{"formula": "K6TcP4", "space_group": "P6_3mc", "property": "band gap", "method": {"name": "HSE06, without phonons or spin–orbit coupling", "program": "dft", "known_error": "In our tests HSE06 and r²SCAN disagreed on which magnets are half-metals, as on Co₂MnSi and Co₂FeSi, and we have no test of one spin's gap against measurement."}, "notes": ["The run keeps the crystal's symmetry, so it could miss a gap that needs orbitals or charges to order.", "HSE06 exaggerates a metal's splitting of the spins, and can make a half-metal of one that really has no such gap, or no moments.", "An atomic sphere holds only a third to three quarters of a 4d or 5d ion's spin.", "The remaining notes are on the crystal's structure and ground state.", "r²SCAN+rVV10 can give a metal moments that are too large, or that the real one lacks, and can choose the wrong order."], "structure": {"cell": {"a": 9.973, "c": 7.84}, "sites": [["K", "6c", 0.1442, 0.8558, 0], ["K", "6c", 0.4685, 0.5315, 0.315], ["Tc", "2b", "1/3", "2/3", 0.7064], ["P", "2b", "1/3", "2/3", 0.9959], ["P", "6c", 0.2084, 0.7916, 0.614]], "relaxed_in": "r²SCAN+rVV10", "starting_structure": "a calculated one from the Alexandria database"}, "values": {"band_gap_eV": 0.0, "gap_of_one_spin_eV": 1.31, "sizes_of_the_largest_moments_within_atomic_spheres_μB": {"Tc": 0.57}}, "ground_state": {"method": "r²SCAN+rVV10", "program": "dft", "energy_above_hull_meV_per_atom": 0, "band_gap_eV": 0.0, "magnetic_order": "ferromagnetic"}, "notes_on_the_results": {"notes": ["It is a half-metal in HSE06: the minority spin has a gap of 1.31 eV, with the Fermi level about 1.0 eV above the gap's lower edge.", "In r²SCAN+rVV10 it is a half-metal too.", "The remaining notes are on the crystal's structure and ground state.", "The ground state's Fermi level lies about 0.3 eV above a gap of about 0.5 eV, with 2 electrons between them for every 22 atoms."]}, "run_times": {"this_property": ["HSE06 single point with band energies (22 atoms, 36 k-points, bands at 5 k-points, spin-polarised): 2.9 min on 32 vCPUs (Intel Xeon).", "HSE06 single point (22 atoms, 36 k-points, spin-polarised): 71 s on 32 vCPUs (Intel Xeon).", "Together these used 2.2 vCPU-hours."]}}